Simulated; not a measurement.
{"formula": "Ca2Ni2Sn", "space_group": "Cmmm", "property": "relaxed structure and formation energy", "method": {"name": "r²SCAN", "program": "dft", "known_error": "On magnetic metals in our tests, it missed measured formation enthalpies by 0.08 eV per atom and volumes by 2% on average. Its competing phases and elements may have used any of our builds. Put on one zero, their energies agreed within 0.13 meV per atom in nine of ten, but about one magnetic run in fifty ended in another state."}, "notes": ["A learned potential took the relaxation's first steps, and DFT finished it. No distortion of lower symmetry was looked for, except any that an order of spins or orbitals brings, so the crystal may be unstable against one.", "The values with spin–orbit coupling rest on a further run, with no atom moved and the spins started along c. All the others leave it out.", "The hull is built from a list of measured and predicted phases of these elements, in the same method. Most of those were relaxed by a learned potential and then loosely by DFT, which in a few left the potential's cell as it was.", "In our tests the cohesive energies of 22 transition metals missed by 0.4 eV per atom on average, and a compound carries its elements' errors in proportion.", "The states at the Fermi level are averaged over about 0.1 eV.", "The formation energy is relative to fcc Ca, ferromagnetic fcc Ni and grey Sn.", "r²SCAN puts grey tin, the reference for Sn, about 0.1 eV per atom too far below white tin, the metal (against the real difference in Mehl et al., arXiv:2010.07168). So a metal's formation energy can be about 0.1 eV too high for each Sn atom, as our fit to measured intermetallics also finds, with a wide scatter. That changes its energy above the hull only where elemental Sn is a competing phase."], "caution": "Some of these results are doubtful; see the notes after them.", "structure": {"cell": {"a": 3.8, "b": 13.383, "c": 4.163}, "sites": [["Ca", "4i", 0, 0.1355, 0], ["Ni", "4j", 0, 0.3005, 0.5], ["Sn", "2c", 0.5, 0, 0.5]], "relaxed_in": "r²SCAN", "before_relaxation": {"source": "a calculated one from the Alexandria database", "space_group": "Cmmm", "cell": {"a": 3.822, "b": 13.446, "c": 4.205}, "sites": [["Ca", "4i", 0, 0.1365, 0], ["Ni", "4j", 0, 0.3028, 0.5], ["Sn", "2c", 0.5, 0, 0.5]]}}, "values": {"formation_energy_eV_per_atom": -0.289, "energy_above_hull_meV_per_atom": 171, "cohesive_energy_eV_per_atom": 3.64, "band_gap_eV": 0.0, "states_at_fermi_level_per_eV_per_atom": 0.58, "unenhanced_sommerfeld_coefficient_mJ_per_K2_per_mol_of_atoms": 1.37, "density_g_per_cm3": 4.96, "volume_Å3_per_atom": 21.17, "magnetic_order": "antiferromagnetic", "kind_of_order_is_decided_in_this_method": true, "net_moment_μB_per_formula_unit": 0.0, "formation_energy_with_spin_orbit_eV_per_atom": -0.29, "band_gap_with_spin_orbit_eV": 0.0, "states_at_fermi_level_with_spin_orbit_per_eV_per_atom": 0.58, "dimensions_of_bonding": 3, "is_polar": false, "nearest_neighbours_Å": {"Ni–Ni": 2.33, "Ni–Sn": 2.67, "Ca–Ni": 2.95}, "neighbours": {"Ca": "6 Ni (4 at 2.95 and 2 at 3.04 Å), 4 Sn at 3.35 Å and 3 Ca (2 at 3.61 and 1 at 3.63 Å)", "Ni": "2 Ni at 2.33 Å (109° apart), 1 Sn at 2.67 Å and 6 Ca (4 at 2.95 and 2 at 3.04 Å)", "Sn": "2 Ni at 2.67 Å (180° apart) and 8 Ca at 3.35 Å"}, "shortest_distances_of_other_pairs_Å": {"Sn–Sn": 3.8}, "lowest_mixture_of_other_formulas": [{"formula": "Ca2Sn", "space_group": "Pnma", "share_of_atoms": 0.6, "formation_energy_eV_per_atom": -0.766, "structure_is_from": "the Materials Project"}, {"formula": "Ni", "share_of_atoms": 0.4}], "energy_above_that_mixture_meV_per_atom": 171}, "notes_on_the_results": {"notes": ["Another structure of this formula, one from Alexandria in space group C2/c, lies 77 meV per atom below the crystal. That structure has a formation energy of −0.366 eV per atom and 20.7 Å³ per atom, and is listed with 10 atoms in its primitive cell. On its own mesh of k-points, that structure's gap is zero in r²SCAN.", "Only some starts reach its moments, and DFT often gives such a metal moments that the real one lacks, so this one's may not be real."]}, "run_times": {"relaxation_and_ground_state": ["The learned potential PET-OMat, first guess at the structure, which DFT may not use (5 atoms): 10 s on 4 vCPUs (AMD EPYC).", "r²SCAN single point, 21 runs: from 7 s (5 atoms, 336 k-points, light settings) to 55 s (5 atoms, 900 k-points, spin-polarised) on 4 vCPUs (Intel Xeon), summing to 8.7 min.", "r²SCAN single point, 5 runs (10 atoms, spin-polarised): from 7 s (168 k-points, light settings) to 50 s (486 k-points) on 16 vCPUs, summing to 1.7 min.", "r²SCAN relaxation, 8 runs: from 10 s (5 atoms, 400 k-points, spin-polarised, 5 steps) to 40 s (5 atoms, 972 k-points, 5 steps) on 16 vCPUs (Intel Xeon), summing to 3.0 min.", "r²SCAN single point with band energies (10 atoms, 486 k-points, bands at 206 k-points, spin-polarised): 76 s on 16 vCPUs (Intel Xeon).", "r²SCAN single point with density of states (10 atoms, 96 k-points, 768-point k-mesh for the density of states, spin-polarised): 33 s on 16 vCPUs (Intel Xeon).", "r²SCAN+SOC single point with density of states (10 atoms, 96 k-points, 768-point k-mesh for the density of states): 2.5 min on 16 vCPUs (Intel Xeon).", "Together these used 3.0 vCPU-hours."]}}